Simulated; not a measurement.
{"formula": "Y4SiSe3", "space_group": "I4/mmm", "property": "vacancy", "of": {"defect": "Y vacancy", "site": ["Y", "4e", 0, 0, 0.24], "charge": 0}, "method": {"name": "r²SCAN supercell, relaxed in a fixed cell", "program": "dft", "known_error": "In 25 pure metals the vacancy's energy was 0.3 eV from the measured one on average and up to 1.1 eV off; no alloy or metallic compound was checked, and of magnetic compounds only two oxides, whose O vacancies were 0.3 and 0.9 eV too high."}, "notes": ["It is in a supercell of 48 atoms that repeats every 10.8 Å.", "Its cell was run without spin, so no moment was looked for.", "In the compound the chemical potential of Y is at most its element's, and wherever it is lower, the vacancy costs less by as much.", "An element's sites are numbered in the order in which the structure lists them."], "structure": {"cell": {"a": 5.776, "c": 11.647}, "sites": [["Y", "4c", 0, 0.5, 0], ["Y", "4e", 0, 0, 0.24], ["Si", "2a", 0, 0, 0], ["Se", "2b", 0, 0, 0.5], ["Se", "4d", 0, 0.5, 0.25]], "relaxed_in": "r²SCAN", "starting_structure": "a calculated one, made by putting other elements into a structure from the Materials Project or the Crystallography Open Database and relaxing it with the learned potential PET-OMat"}, "values": {"formation_energy_with_its_atom_put_in_its_element_eV": 1.86, "the_same_with_no_atom_moved_eV": 1.94, "element_as": "hcp Y (space group P6_3/mmc, ferromagnetic in r²SCAN, unlike the real metal; the moments lower that metal by about 40 meV per Y atom)", "change_of_net_moment_muB": null}, "ground_state": {"method": "r²SCAN", "program": "dft", "energy_above_hull_meV_per_atom": 0, "magnetic_order": "none"}, "notes_on_the_results": {"notes": ["Of the sites that DFT relaxed, the cheapest is Y2.", "Relaxing moves the nearest atoms: 1 Si by 0.01 Å outwards; 5 Se by 0.02 Å outwards on average.", "A learned potential (PET-OMat) gave DFT its first guesses, and found no other low minimum by pushing the atoms around this vacancy. Also relaxed: Y1, 0.93 eV higher (its largest move is Y's 0.06 Å). That comparison is only on the relaxation's coarser k-points."]}, "run_times": {"this_property": ["The learned potential PET-OMat, relaxations of a supercell with a vacancy (47 atoms, 2 defect positions): 18 s on 16 vCPUs (Intel Xeon).", "r²SCAN relaxation in a fixed cell, 3 runs (18 k-points): from 36 s (48 atoms, 4 steps) to 43 s (47 atoms, 5 steps) on 16 vCPUs (AMD EPYC), summing to 1.9 min.", "r²SCAN single point, 4 runs: from 28 s (8 atoms, 840 k-points) to 3.0 min (47 atoms, 140 k-points) on 16 vCPUs (AMD EPYC), summing to 4.6 min.", "r²SCAN single point (8 atoms, 108 k-points): 13 s on 4 vCPUs (AMD EPYC).", "Together these used 1.8 vCPU-hours.", "Its runs, timed or not, include those on the perfect crystal, but not any shared ones behind its element's energy."]}}